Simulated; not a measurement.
{"formula": "RbMnPS4", "space_group": "I4/mcm", "property": "relaxed structure and formation energy", "method": {"name": "r²SCAN+rVV10", "program": "dft"}, "notes": ["A learned potential took the relaxation's first steps, and DFT finished it. No distortion of lower symmetry was looked for, except any that an order of spins or orbitals brings, so the crystal may be unstable against one.", "The hull is built from a list of measured and predicted phases of these elements, in the same method. Most of those were relaxed by a learned potential and then loosely by DFT, which in a few left the potential's cell as it was.", "In our tests the cohesive energies of 22 transition metals missed by 0.4 eV per atom on average, and a compound carries its elements' errors in proportion.", "Our list of phases has no other structure of this formula, so none was compared.", "Its gap is called direct or indirect in the zone of the magnetic cell, which is twice as large as the crystal's primitive cell and folds its bands.", "Without a U, the gap in r²SCAN+rVV10 of a compound with moments on an open d shell can be several times too narrow.", "r²SCAN+rVV10 can choose the wrong magnetic order, or give one to a crystal that really has none."], "caution": "Some of these results are doubtful; see the notes after them.", "structure": {"cell": {"a": 8.229, "c": 12.445}, "sites": [["Rb", "4a", 0, 0, 0.25], ["Mn", "4d", 0, 0.5, 0], ["P", "4b", 0, 0.5, 0.25], ["S", "16l", 0.1391, 0.6391, 0.1481]], "relaxed_in": "r²SCAN+rVV10", "before_relaxation": {"source": "a calculated one from the Open Quantum Materials Database", "space_group": "I4/mcm", "cell": {"a": 8.245, "c": 12.347}, "sites": [["Rb", "4a", 0, 0, 0.25], ["Mn", "4d", 0, 0.5, 0], ["P", "4b", 0, 0.5, 0.25], ["S", "16l", 0.1328, 0.6328, 0.1364]]}}, "values": {"formation_energy_eV_per_atom": -0.814, "energy_above_hull_meV_per_atom": 100, "cohesive_energy_eV_per_atom": 3.69, "band_gap_eV": 1.28, "gap_is_direct": false, "least_direct_gap_eV": 1.3, "density_g_per_cm3": 2.36, "volume_Å3_per_atom": 30.1, "magnetic_order": "antiferromagnetic", "kind_of_order_is_decided_in_this_method": true, "net_moment_μB_per_formula_unit": 0.0, "dimensions_of_bonding": 3, "is_polar": false, "nearest_neighbours_Å": {"P–S": 2.06, "Mn–S": 2.45, "Rb–S": 3.43}, "neighbours": {"Rb": "8 S at 3.43 Å", "Mn": "4 S at 2.45 Å [MnS₄ square, angles 83 to 97°]", "P": "4 S at 2.06 Å", "S": "1 P at 2.06 Å, 1 Mn at 2.45 Å (P–S–Mn 87°) and 2 Rb at 3.43 Å"}, "lowest_mixture_of_other_formulas": [{"formula": "Rb2MnP2S6", "space_group": "P2_1/c", "share_of_atoms": 0.786, "formation_energy_eV_per_atom": -0.946, "structure_is_from": "the Materials Project"}, {"formula": "MnS2", "space_group": "P-3m1", "share_of_atoms": 0.214, "formation_energy_eV_per_atom": -0.8, "structure_is_by_analogy": true}], "energy_above_that_mixture_meV_per_atom": 100}, "notes_on_the_results": {"notes": ["Through its 4 S, Mn shares edges with 2 P. Through its 4 S, P shares edges with 2 Mn. That count leaves out Rb.", "The formation energy is relative to bcc Rb, antiferromagnetic δ-Mn (lower in r²SCAN+rVV10 than its usual form), black P (measured enthalpies usually start from red P or else from white P, which lies higher) and orthorhombic S₈.", "In rougher runs, whose k-points may differ, another magnetic order lies only 1.9 meV per Mn above the one that is given, and has a gap in r²SCAN+rVV10 that is about 0.4 eV narrower."], "on_the_method": {"known_error": "On compounds with a large volume per atom in our tests, it missed measured formation enthalpies by 0.06 eV per atom and volumes by 1.7% on average. Its competing phases and elements may have used any of our builds. Put on one zero, their energies agreed within 0.13 meV per atom in nine of ten, but about one magnetic run in fifty ended in another state."}}, "run_times": {"relaxation_and_ground_state": ["The learned potential PET-OMat, first guess at the structure, which DFT may not use (14 atoms): 10 s on 4 vCPUs (AMD EPYC).", "r²SCAN+rVV10 single point, 5 runs (14 atoms, spin-polarised): from 9 s (3×3×3 k-mesh, light settings) to 15 s (4×4×4 k-mesh, light settings) on 4 vCPUs (Intel Xeon), summing to 64 s.", "r²SCAN+rVV10 single point, 8 runs (spin-polarised): from 7 s to 19 s (both of those: 28 atoms, 16 k-points, light settings) on 16 vCPUs (Intel Xeon), summing to 1.9 min.", "r²SCAN+rVV10 relaxation (14 atoms, 75 k-points, spin-polarised, 6 steps): 12 s on 16 vCPUs (Intel Xeon).", "r²SCAN+rVV10 single point with band energies, 2 runs (28 atoms, 64 k-points, spin-polarised): 32 s (bands at 15 k-points) and 37 s (bands at 16 k-points) on 16 vCPUs (Intel Xeon).", "Together these used 57 vCPU-minutes."]}}